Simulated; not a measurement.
{"formula": "La3ZnAlS7", "space_group": "P6_3", "property": "Seebeck coefficient against doping and temperature", "of": {"carriers": "holes"}, "method": {"name": "Boltzmann equation at a constant relaxation time, on HSE06's bands with spin–orbit coupling, as our own script fitted them to its levels and r²SCAN's", "program": "The DFT code and BoltzTraP2 26.3.1", "known_error": "In our only tests with gaps over 1 eV in r²SCAN, on three oxides and TiCoSb, whose gaps reach 2.2 eV, it fell short of all 14 measured coefficients, typically by a third. Our checks add no k-points between the lines that a note describes, so a value can occasionally be off by several times what they show, above all where many bands cross near an edge, as in a supercell."}, "notes": ["Each mass is that of one parabolic band with as many holes and the same conductivity or Seebeck coefficient.", "The values without an axis are for grains of all orientations side by side.", "While one sign of carrier conducts, the coefficient depends on how the relaxation time changes with energy, and not on its length. The second set of values has scattering in proportion to the density of states, which in doped crystals missed measurements by more, nearly always falling short, and sometimes had the wrong sign.", "The highest power factor is sought among the dopings of 10¹⁷ to 10²¹ per cm³ that give the coefficient the carriers' own sign, and leave the Fermi level within 0.5 eV of the gap.", "Doping only moves the Fermi level in the static crystal's bands, which is crude at 10²¹ per cm³. Phonon drag and polarons are left out, and whether the crystal can be so doped or so heated isn't calculated.", "The remaining notes are on the crystal's structure and ground state.", "The gap in r²SCAN is typically 20 to 30% too narrow, by our tests."], "caution": "The crystal's structure or ground state is in some doubt; see the notes after the results.", "values": {"net_doping_per_cm3": [1e+18, 1e+19, 1e+20, 1e+21], "seebeck_coefficient_microvolt_per_K": {"300 K": [539, 343, 165, 58], "600 K": [646, 448, 257, 99], "900 K": [703, 505, 310, 131]}, "seebeck_coefficient_with_scattering_by_density_of_states_microvolt_per_K": {"300 K": [452, 261, 103, 12], "600 K": [564, 367, 180, 39], "900 K": [627, 429, 235, 69]}, "seebeck_coefficient_by_axis_microvolt_per_K": {"a": {"300 K": [532, 337, 162, 51], "600 K": [637, 440, 248, 84], "900 K": [690, 492, 296, 114]}, "c": {"300 K": [556, 359, 172, 71], "600 K": [663, 466, 274, 124], "900 K": [726, 528, 333, 155]}}, "conductivity_over_relaxation_time_1e18_per_ohm_m_s": {"300 K": [0.025, 0.25, 2.3, 17], "600 K": [0.02, 0.2, 1.9, 15], "900 K": [0.016, 0.16, 1.6, 13]}, "conductivity_over_relaxation_time_by_axis_1e18_per_ohm_m_s": {"a": {"300 K": [0.027, 0.26, 2.4, 16], "600 K": [0.02, 0.2, 1.9, 14], "900 K": [0.016, 0.15, 1.5, 11]}, "c": {"300 K": [0.022, 0.22, 2.2, 17], "600 K": [0.02, 0.2, 1.9, 17], "900 K": [0.017, 0.17, 1.7, 15]}}, "fermi_level_below_the_valence_band_top_eV": {"300 K": [-0.09, -0.03, 0.05, 0.2], "600 K": [-0.25, -0.13, 0.0, 0.18], "900 K": [-0.44, -0.26, -0.08, 0.14]}, "conductivity_mass_in_electron_masses": {"300 K": [1.1, 1.1, 1.2, 1.7], "600 K": [1.4, 1.4, 1.5, 1.9], "900 K": [1.7, 1.7, 1.8, 2.2]}, "seebeck_mass_in_electron_masses": {"300 K": [1.4, 1.4, 1.5, 2.0], "600 K": [1.6, 1.6, 1.7, 1.8], "900 K": [1.7, 1.7, 1.7, 1.7]}, "highest_power_factor_over_relaxation_time_1e10_W_per_m_K2_s": {"300 K": 6.5, "600 K": 17, "900 K": 23}, "doping_at_that_power_factor_per_cm3": {"300 K": 2e+20, "600 K": 4e+20, "900 K": 6e+20}, "seebeck_coefficient_at_that_power_factor_microvolt_per_K": {"300 K": 128, "600 K": 151, "900 K": 173}, "gap_of_these_bands_eV": 3.25}, "structure": {"cell": {"a": 10.277, "c": 6.118}, "sites": [["La", "6c", 0.1377, 0.3752, 0], ["Zn", "2a", 0, 0, 0.0635], ["Al", "2b", "1/3", "2/3", 0.4189], ["S", "2b", "1/3", "2/3", 0.7827], ["S", "6c", 0.0927, 0.2486, 0.5334], ["S", "6c", 0.1037, 0.5831, 0.2723]], "relaxed_in": "r²SCAN", "starting_structure": "a calculated one from the Materials Project"}, "ground_state": {"method": "r²SCAN", "program": "dft", "energy_above_hull_meV_per_atom": 7, "magnetic_order": "none"}, "notes_on_the_results": {"notes": ["The bands are r²SCAN's, corrected by a fit to HSE06's own levels at 46 k-points. Near the edges the fit misses a point that is left out of it by about 8 meV, on average.", "The bands have a gap of 3.25 eV. HSE06 places f bands only roughly, so these results would be unreliable if the narrow f bands of La lay near a band edge, which this calculation doesn't tell.", "Within 0.3 eV of their top, the valence bands have maxima at Γ (one valley), at Γ (one valley, 0.03 eV lower) and at Γ (one valley, 0.17 eV lower).", "The sums count the calculated bands' states within 1.2 eV of the band edges, with BoltzTraP2's limit on the Fermi function's argument (fd._FD_XMAX) set to 60. For the second set, our script finds the mean squared velocity at each energy in bins of 0.005 meV, on up to eight randomly shifted k-meshes.", "BoltzTraP2 interpolated the bands from 330 k-points that symmetry leaves distinct, and misses further points near the edges by about 3 meV. The crystal's lattice planes lie up to 8.9 Å apart, so each k-point near a band edge was put on a line of 16 across the zone, at right angles to those planes. As a check, the sums were repeated with lines of half as many, with other random shifts. That changes the given tables of Seebeck coefficients and conductivities by 4% or less, with a coefficient's size taken as at least 86 μV/K and at most 500.", "The remaining notes are on the crystal's structure and ground state.", "The crystal's relaxation moved far from the starting structure."]}, "run_times": {"this_property": ["r²SCAN+SOC single point with band energies, 6 runs (24 atoms, 36 k-points): from 34 s (bands at 3 k-points) to 1.8 min (bands at 43 k-points) on 16 vCPUs (AMD EPYC), summing to 5.9 min.", "Gaussian-process model of a hybrid's correction to the bands, 4 runs: 1 to 3 s each on 4 vCPUs (Intel Xeon), summing to 8 s.", "HSE06+SOC single point with band energies, 7 runs (24 atoms, 12 k-points, bands at 6 k-points, light settings): 5.2 to 7.1 min each on 32 vCPUs (AMD EPYC), summing to 40 min.", "r²SCAN+SOC single point with band energies, 4 runs (24 atoms, 36 k-points): from 2.5 min (bands at 64 k-points) to 6.1 min (bands at 63 k-points) on 16 vCPUs (Intel Xeon), summing to 16 min.", "BoltzTraP2, band interpolation and Boltzmann transport, 2 runs (24 atoms): 38 s (62 bands, 330 irreducible k-points) and 38 s (64 bands, 105 irreducible k-points) on 4 vCPUs (AMD EPYC).", "BoltzTraP2, band interpolation and search for valleys (24 atoms, 62 bands, 82 irreducible k-points): 4 s on 4 vCPUs (AMD EPYC).", "Together these used 27 vCPU-hours."]}}